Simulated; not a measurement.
{"formula": "HfFe2SiC", "space_group": "Cmcm", "property": "band gap", "method": {"name": "HSE06, without phonons or spin–orbit coupling", "program": "dft", "known_error": "In our tests HSE06 closed several narrow gaps, of up to 0.3 eV, and an optical one of 0.75 eV. A zero can also be false where the real crystal has a lower symmetry."}, "notes": ["The remaining notes are on the crystal's structure and ground state.", "r²SCAN puts the magnetic metals Cr, Fe and Co too low in energy beside many of their compounds, so one that has been made can seem unstable, most of all where that element is among its competing phases.", "r²SCAN can give a metal moments that are too large, or that the real one lacks, and can choose the wrong order."], "values": {"band_gap_eV": 0.0}, "structure": {"cell": {"a": 3.342, "b": 10.783, "c": 6.828}, "sites": [["Hf", "4c", 0, 0.4649, 0.25], ["Fe", "8f", 0, 0.1635, 0.0523], ["Si", "4c", 0, 0.7396, 0.25], ["C", "4a", 0, 0, 0]], "relaxed_in": "r²SCAN", "starting_structure": "a calculated one from the Alexandria database"}, "ground_state": {"method": "r²SCAN", "program": "dft", "energy_above_hull_meV_per_atom": 176, "band_gap_eV": 0.0, "band_gap_with_spin_orbit_eV": 0.0, "magnetic_order": "antiferromagnetic"}, "run_times": {"this_property": ["HSE06 single point with band energies (20 atoms, 72 k-points, bands at 8 k-points, spin-polarised): 2.1 min on 16 vCPUs (AMD EPYC).", "HSE06 single point (20 atoms, 72 k-points, spin-polarised): 83 s on 16 vCPUs (AMD EPYC).", "Together these used 55 vCPU-minutes."]}}